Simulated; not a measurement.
{"formula": "PdInGa3", "space_group": "P2_1/m", "property": "plasma frequency and Fermi velocity", "method": {"name": "r²SCAN", "program": "The DFT code and BoltzTraP2 26.3.1", "known_error": "In our tests on 28 metals, its plasma frequencies missed the measured ones by 13% in the median and were mostly too high, most of all in the magnets Fe and FeSn, at 1.7 and 2.6 times the measured."}, "notes": ["BoltzTraP2 interpolated the bands from 2225 irreducible k-points. The sums over the Fermi surface are at 300 K, without spin–orbit coupling. The plasma frequency is Drude's, unscreened. All electrons are taken to have one mean free path λ, which isn't calculated. Correlations that make electrons heavier are left out."], "structure": {"cell": {"a": 6.325, "b": 3.832, "c": 8.085, "beta": 110.88}, "sites": [["Pd", "2e", -0.0014, 0.25, 0.2497], ["In", "2e", 0.3512, 0.25, 0.8429], ["Ga", "2e", 0.4227, 0.25, 0.3474], ["Ga", "2e", 0.8336, 0.25, 0.9012], ["Ga", "2e", 0.8527, 0.25, 0.5165]], "relaxed_in": "r²SCAN", "starting_structure": "a calculated one from the Alexandria database"}, "values": {"plasma_frequency_eV": 5.98, "rms_fermi_velocity_1e5_m_per_s": 9.52, "resistivity_times_mean_free_path_1e-16_ohm_m2": 13.7, "lowest_plasma_frequency_eV": 4.3, "highest_plasma_frequency_eV": 7.15, "resistivity_times_mean_free_path_along_best_axis_1e-16_ohm_m2": 9.81, "resistivity_times_mean_free_path_along_worst_axis_1e-16_ohm_m2": 23.9}, "ground_state": {"method": "r²SCAN", "program": "dft", "energy_above_hull_meV_per_atom": 54, "magnetic_order": "none"}, "notes_on_the_results": {"notes": ["The plasma frequency is 7.15 eV along b, 6.13 at 7° from a and 4.30 at 7° from the normal to the ab plane, with a root mean square of 5.98. On their own k-mesh, these sums have 0.28 states per eV and atom at the Fermi level.", "The resistivity times λ is 9.81 × 10⁻¹⁶ Ω m² along b, 13.3 at 7° from a and 23.9 at 7° from the normal to the ab plane, with a harmonic mean of 13.7."]}, "run_times": {"this_property": ["r²SCAN single point with band energies, 8 runs (10 atoms, 240 k-points): from 11 s (bands at 118 k-points) to 35 s (bands at 1,112 k-points) on 16 vCPUs (AMD EPYC), summing to 3.1 min.", "BoltzTraP2, band interpolation and Boltzmann transport, 4 runs (10 atoms, 8 bands): from 10 s (118 irreducible k-points) to 33 s (2,225 irreducible k-points) on 4 vCPUs (Intel Xeon), summing to 67 s.", "Together these used 55 vCPU-minutes."]}}